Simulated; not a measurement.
{"formula": "Gd3Mg3Hg2Zn", "space_group": "P-62m", "property": "magnetic ground state among collinear orders", "method": {"name": "r²SCAN", "program": "dft", "known_error": "On compounds whose moments are Gd's in our tests, it told rightly whether a magnet has a net moment or is an antiferromagnet in 74 of 88, and gave a net moment to 14 of the 68 antiferromagnets. Its competing phases and elements may have used any of our builds. Put on one zero, their energies agreed within 0.13 meV per atom in nine of ten, but about one magnetic run in fifty ended in another state."}, "notes": ["The moments are spins alone, and a site's is that within a sphere whose radius is about 0.4 of its atom's shortest bond.", "The values with spin–orbit coupling rest on a further run, with no atom moved and the spins started along c. All the others leave it out.", "r²SCAN can choose the wrong magnetic order in a metal."], "caution": "Some of these results are doubtful; see the notes after them.", "structure": {"cell": {"a": 7.812, "c": 4.145}, "sites": [["Gd", "3f", 0.4099, 0, 0], ["Mg", "3g", 0.7588, 0, 0.5], ["Hg", "2d", "1/3", "2/3", 0.5], ["Zn", "1a", 0, 0, 0]], "relaxed_in": "r²SCAN", "starting_structure": "a calculated one from the Open Quantum Materials Database"}, "values": {"magnetic_order": "antiferromagnetic", "kind_of_order_is_decided_in_this_method": true, "net_moment_μB_per_formula_unit": 0.0, "site_moments_μB": {"Gd": [7.22, -7.22]}, "with_spin_orbit": {"sizes_of_spin_moments_μB": {"Gd": 7.19}}, "without_it_on_the_same_k_points": {"sizes_of_spin_moments_μB": {"Gd": 7.22}}, "list_of_orders": [{"order": "the ground state's order (spins opposed in all of the Gd–Gd pairs at 4.10 Å, 2/3 at 4.12 Å and none at 5.53 Å)", "energy_meV_per_magnetic_atom": -19.1}, {"order": "spins opposed in all of the Gd–Gd pairs at 4.10 Å, 2/3 at 4.12 Å and 2/3 at 5.53 Å", "energy_meV_per_magnetic_atom": -16.8}, {"order": "spins opposed in none of the Gd–Gd pairs at 4.10 Å, 1/3 at 4.12 Å and 2/3 at 5.53 Å", "energy_meV_per_magnetic_atom": -14.2}, {"order": "spins opposed in none of the Gd–Gd pairs at 4.10 Å, 2/3 at 4.12 Å and 2/3 at 5.53 Å", "energy_meV_per_magnetic_atom": -10.1}, {"order": "parallel spins", "energy_meV_per_magnetic_atom": 0}]}, "ground_state": {"method": "r²SCAN", "program": "dft", "energy_above_hull_meV_per_atom": 0}, "notes_on_the_results": {"notes": ["By their coarse meshes of k-points, the list's energies can be several meV off.", "Spins are opposed in 2/3 of the Gd–Gd pairs at 4.09 Å and in all at 4.14 Å.", "This is the lowest state found from seven collinear starts. The list's distances and energies, per Gd, are from rougher runs with fewer k-points, on the structure to which parallel spins first relaxed. With the two compared states relaxed and with the full k-points, this state lies 14.9 meV per Gd below parallel spins. The list leaves out further states, from −5.1 up.", "In its magnetic order, a distortion strains the crystal by up to 0.4% and shifts atoms by up to 0.02 Å, which is averaged out in the structure that is given."]}}